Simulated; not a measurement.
{"formula": "Zr3Sn", "space_group": "Pmmn", "property": "Mössbauer parameters", "of": {"nucleus": "119Sn"}, "method": {"name": "r²SCAN", "program": "dft", "known_error": "In our tests its isomer shifts missed 27 measured ones by 0.12 mm/s on average, and its splittings were typically a quarter off, and too large for tin(II)."}, "notes": ["The parameters are for atoms at rest. Velocities are for the γ ray of 23.87 keV. The splitting has the sign of eQVzz, for the excited level's tabulated quadrupole moment Q of −132 mb (Stone, IAEA, INDC(NDS)-0833, 2021).", "The isomer shift is against CaSnO₃ or SnO₂, from the density at the nucleus by a straight line that is fitted to the measured shifts of 27 sites. How well it ranks similar crystals hasn't been tested.", "Spin–orbit coupling is left out, which can move the gradients at and beside Sn. In our tests it moved some heavy elements' by next to nothing, and Bi's in Bi₂Se₃ by over half.", "Where the asymmetry is near 1, the signs and Vzz's axis say little."], "caution": "The crystal's structure or ground state is in some doubt; see the notes after the results.", "structure": {"origin_choice": 2, "cell": {"a": 5.14, "b": 6.106, "c": 5.715}, "sites": [["Zr", "2a", 0.25, 0.25, 0.1341], ["Zr", "4e", 0.25, 0.0008, 0.6478], ["Sn", "2b", 0.25, 0.75, 0.1643]], "relaxed_in": "r²SCAN", "starting_structure": "a calculated one from the Alexandria database"}, "values": {"sites": {"Sn": {"isomer_shift_mm_per_s": 1.51, "quadrupole_splitting_mm_per_s": 0.38, "Vzz_1e21_V_per_m2": 3.96, "asymmetry": 0.98}}}, "ground_state": {"method": "r²SCAN", "program": "dft", "energy_above_hull_meV_per_atom": 46, "magnetic_order": "none"}, "notes_on_the_results": {"notes": ["At Sn the asymmetry is so near 1 that the quadrupole splitting and Vzz have no sign.", "By Löwdin's projections, Sn's valence shell holds 1.31 s and 3.16 p electrons, of which the p orbital along the axis of Vzz holds 1.04 electrons, and the two across it 1.06 each on average. These counts move charge from anions to cations, so they compare only between sites with like neighbours, and to about 0.03 electron. In our tests an imbalance of under 0.2 electron followed the gradient poorly. In a few test crystals an s electron was worth about +3.6 mm/s of shift, and a p electron −0.4.", "The remaining notes are on the crystal's structure and ground state.", "Another structure of this formula, one from the Materials Project in space group Pm-3n, lies 21 meV per atom below the crystal."]}, "run_times": {"this_property": ["r²SCAN single point with electric field gradients, 2 runs (8 atoms): 12 s (1,008 k-points) and 20 s (2,200 k-points) on 16 vCPUs (Intel Xeon).", "r²SCAN single point (8 atoms, 504 k-points): 45 s on 4 vCPUs (Intel Xeon).", "Together these used 12 vCPU-minutes."]}}